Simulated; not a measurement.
{"material": "amorphous Si₆₆Al₁₂P₁₂Y₁₀ oxide", "nominal_atomic_percent": {"Al": 4.07, "O": 66.1, "P": 4.07, "Si": 22.37, "Y": 3.39}, "how_its_cells_were_made": "The learned potential PET-MAD-S 1.6 cooled 6 melts of about 102 atoms (starting temperature 4100 to 4400 K) at 89 to 97 K/ps, with its pressure corrected to DFT's, to 45% of their starting temperature, and then to 300 K in a few ps. VASP, in r²SCAN+rVV10 without spin, then relaxed each glass's atoms and volume at 0 K. Springs kept the hot anions from pairing. So fast a quench leaves more disorder than a real glass has, and the composition may really crystallise or unmix.", "cell": "Number 3 of 6. One cell's values scatter about the glass's.", "atoms_in_the_cell": {"Al": 4, "O": 68, "P": 4, "Si": 23, "Y": 4}, "structure": {"method": "A learned potential's quench, last relaxed in r²SCAN+rVV10 by our DFT code.", "cubic_cell_side_angstrom": 11.214, "positions_angstrom": {"Al": [[6.55, 10.97, 0.31], [4.44, 0.94, 9.62], [10.48, 7.86, 0.18], [7.3, 8.17, 5.15]], "O": [[2.96, 0.58, 5.85], [3.24, 1.99, 10.41], [2.7, 6.44, 8.03], [9.6, 0.29, 6.82], [8.13, 8.72, 3.65], [3.81, 8.41, 0.13], [8.53, 2.46, 10.83], [7.61, 2.22, 5.43], [6.18, 1.1, 10.28], [1.56, 5.17, 3.04], [0.84, 10.85, 7.23], [10.17, 9.24, 5.62], [3.95, 4.46, 10.66], [4.68, 4.12, 8.08], [8.44, 4.65, 4.61], [9.29, 4.61, 6.96], [7.81, 9.32, 6.45], [6.12, 5.28, 1.59], [11.13, 5.42, 5.24], [7.55, 0.5, 1.51], [6.49, 4.58, 6.14], [3.97, 5.3, 5.93], [5.7, 7.85, 4.65], [0.24, 2.99, 6.31], [1.35, 4.1, 10.75], [5.05, 7.31, 7.24], [6.1, 1.3, 3.5], [10.21, 7.27, 3.46], [6.42, 3.73, 9.9], [0.53, 4.9, 7.89], [5.48, 6.16, 9.54], [2.66, 7.51, 5.69], [2.72, 3.21, 1.53], [8.1, 11.1, 4.7], [3.91, 6.55, 3.01], [1.72, 9.72, 4.85], [1.65, 7.79, 3.08], [10.87, 6.15, 0.78], [7.54, 9.73, 10.93], [9.38, 8.52, 1.46], [5.97, 7.83, 2.09], [4.95, 10.56, 0.88], [2.28, 6.22, 0.88], [9.28, 7.82, 10.07], [6.2, 2.65, 1.06], [4.35, 10.39, 9.74], [3.88, 9.18, 3.25], [0.5, 9.03, 0.26], [2.57, 10.65, 0.1], [0.42, 0.71, 4.95], [0.21, 0.5, 0.59], [5.65, 0.36, 5.86], [10.16, 9.84, 8.54], [10.81, 1.08, 8.9], [8.31, 6.85, 5.68], [8.07, 2.83, 2.82], [4.37, 1.26, 7.97], [0.15, 7.38, 7.44], [8.15, 6.55, 2.39], [7.5, 6.13, 7.79], [4.56, 2.74, 5.82], [6.99, 8.21, 8.95], [1.52, 10.31, 2.38], [0.84, 6.59, 9.86], [10.07, 2.76, 4.21], [1.49, 2.77, 3.9], [7.22, 7.06, 0.14], [0.03, 3.52, 1.81]], "P": [[10.65, 11.13, 7.95], [9.0, 7.88, 2.77], [6.72, 6.59, 1.52], [3.92, 9.86, 11.14]], "Si": [[8.98, 10.31, 5.82], [3.6, 6.7, 6.67], [10.88, 4.5, 6.57], [2.28, 9.31, 3.35], [7.95, 5.33, 6.26], [4.84, 7.86, 3.31], [4.36, 1.23, 6.41], [1.5, 3.57, 2.5], [6.81, 0.89, 4.89], [2.41, 6.45, 2.47], [6.18, 6.93, 8.33], [1.53, 11.08, 5.75], [6.96, 1.8, 2.21], [4.96, 4.16, 6.49], [1.04, 5.69, 11.2], [7.74, 8.28, 10.4], [0.28, 2.3, 4.86], [5.11, 4.6, 9.56], [6.93, 2.52, 10.81], [2.88, 3.36, 11.11], [1.11, 10.41, 0.79], [8.46, 3.06, 4.36], [1.11, 6.36, 8.28]], "Y": [[10.21, 5.06, 3.11], [9.22, 7.97, 7.73], [0.52, 7.66, 5.27], [10.63, 2.15, 10.9]]}}, "density": {"method": "The volume that VASP's r²SCAN+rVV10 gave after the learned potential's quench.", "known_error": "It was 4% from the measured density (root mean square) in 45 oxide glasses and dense films.", "g_per_cm3": 2.73}, "thermal_conductivity": {"method": "Calculated by the harmonic theory of Allen and Feldman, in r²SCAN+rVV10 without spin, by our plane-wave PAW DFT code. That relaxed the cell's atoms again at its volume, to 0.003 eV/Å, and found its force constants by perturbation theory, at 500 eV and Γ. They were interpolated to 4×4×4 wavevectors, with the long-ranged forces of the Born charges. A mode's diffusivity sums its couplings to the others by the heat flux, and we gave that sum's delta function a Gaussian's standard deviation of 1.4 meV, which is four spacings of the lower half of the modes. The modes have Bose–Einstein statistics, and the structure is frozen at every temperature. Anharmonicity, the long free paths of sound waves, any electrons' heat and a film's interfaces are left out.", "known_error": "It usually reads low, and it failed its check on films. For about 55 bulk oxide glasses at room temperature, it gave a median 0.8 of the measured value, and 0.65 to 1.1 for eight in ten. About a quarter of those were measured as diffusivities, which we multiplied by our own heat capacities. For 19 oxide and nitride films the median was 0.8 too, but that range was 0.5 to 1.6, and it predicted the changes between one laboratory's films no better than assuming none. In–Zn and In–Ga–Zn oxides read 0.45 to 0.75, and no oxide of Hf or Zr could be checked. Other temperatures are nearly unchecked, and the cold values can be much lower still, as Si₃N₄'s was at 100 K.", "at_300_k_w_per_m_k": 0.771, "along_x_y_and_z_at_300_k_w_per_m_k": [0.914, 0.634, 0.766], "by_temperature_w_per_m_k": {"100 K": 0.387, "150 K": 0.533, "200 K": 0.637, "250 K": 0.713, "300 K": 0.771, "400 K": 0.854, "500 K": 0.906, "600 K": 0.941}}, "dielectric_response": {"method": "Perturbation theory in r²SCAN+rVV10 by our DFT code, on a shifted 2×2×2 mesh, with the ions' part from the harmonic modes at Γ. One soft mode can dominate that part in a cell.", "known_error": "These weren't themselves checked against measurements. In 356 oxide cells both constants were a median 2% above those of a method in VASP, whose static constant erred by about 25% against measured oxides. That one was 1.6 to 1.8 times too high for five of nine films with much La or Zr, and only 0.4 to 0.6 of the four highest measured constants, those of Nb₂O₅, SrTa₂O₆, LaLuO₃ and a bismuth borate.", "electronic_dielectric_constant": 2.43, "static_dielectric_constant": 5.57, "mean_born_charges_e": {"Al": 2.74, "O": -1.66, "P": 3.37, "Si": 3.23, "Y": 3.55}}, "run_times": ["r²SCAN+rVV10 relaxation, perturbation theory with a field and Allen–Feldman sums in our DFT code (103 atoms): 494 s on 16 vCPUs (Intel Xeon)."]}